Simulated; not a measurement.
{"formula": "Ba2ScAg3Sb4", "space_group": "P-4m2", "property": "Mössbauer parameters", "of": {"nucleus": "121Sb"}, "method": {"name": "r²SCAN+rVV10", "program": "dft", "known_error": "In our tests its isomer shifts missed 16 measured ones by 0.5 mm/s on average, and its quadrupole couplings missed 83 measured ones of various elements, three of them Sb's, by 10% in the median."}, "notes": ["The parameters are for atoms at rest. Velocities are for the γ ray of 37.13 keV. The coupling is eQVzz, for the ground level's tabulated quadrupole moment Q of −543 mb (Stone, IAEA, INDC(NDS)-0833, 2021). A site's number counts its element's sites in the structure's order.", "The hyperfine field rests on the calculated magnetic order, leaves out its orbital and dipolar parts, and isn't given as a value. At Sb in Pd₂MnSb it was 15% too large (Phys. Rev. C 13, OSTI 7362589).", "The isomer shift is against InSb, from the density at the nucleus by a straight line that is fitted to the measured shifts of 16 sites. In our tests that line put InSb itself at +0.47 mm/s, and not at zero. How well it ranks similar crystals hasn't been tested.", "Spin–orbit coupling is left out, which can move the gradients at and beside Sb. In our tests it moved some heavy elements' by next to nothing, and Bi's in Bi₂Se₃ by over half.", "The gradients are those of the magnetic state, whose order, uneven filling of the orbitals or slight distortion can give a site a gradient or an asymmetry that the structure's symmetry forbids."], "caution": "The crystal's structure or ground state is in some doubt; see the notes after the results.", "structure": {"cell": {"a": 4.886, "c": 11.606}, "sites": [["Ba", "2g", 0, 0.5, 0.2699], ["Sc", "1a", 0, 0, 0], ["Ag", "1b", 0.5, 0.5, 0], ["Ag", "2g", 0, 0.5, 0.6257], ["Sb", "1c", 0.5, 0.5, 0.5], ["Sb", "1d", 0, 0, 0.5], ["Sb", "2g", 0, 0.5, 0.8646]], "relaxed_in": "r²SCAN+rVV10", "starting_structure": "a calculated one from the Alexandria database"}, "values": {"sites": {"Sb1": {"isomer_shift_mm_per_s": -1.38, "quadrupole_coupling_mm_per_s": 10.75, "Vzz_1e21_V_per_m2": -24.5, "asymmetry": 0, "Vzz_axis": "along c", "contact_hyperfine_field_T": null}, "Sb2": {"isomer_shift_mm_per_s": -1.37, "quadrupole_coupling_mm_per_s": 10.81, "Vzz_1e21_V_per_m2": -24.7, "asymmetry": 0, "Vzz_axis": "along c", "contact_hyperfine_field_T": null}, "Sb3": {"isomer_shift_mm_per_s": 1.43, "quadrupole_coupling_mm_per_s": 7.04, "Vzz_1e21_V_per_m2": -16.1, "asymmetry": 0.48, "Vzz_axis": "at right angles to c", "contact_hyperfine_field_T": null}}, "mean_isomer_shift_mm_per_s": 0.03}, "ground_state": {"method": "r²SCAN+rVV10", "program": "dft", "energy_above_hull_meV_per_atom": 94, "magnetic_order": "ferromagnetic", "kind_of_order_is_decided_in_this_method": false}, "notes_on_the_results": {"notes": ["At Sb1 the calculation gives a contact hyperfine field of zero.", "At Sb2 the calculation gives a contact hyperfine field of −0.1 T, counted as positive along the crystal's net spin moment.", "At Sb3 the calculation gives a contact hyperfine field of −2.5 T, counted as positive along the crystal's net spin moment.", "By Löwdin's projections, Sb1's valence shell holds 1.70 s and 3.65 p electrons, of which the p orbital along the axis of Vzz holds 1.39 electrons, and the two across it 1.13 each on average; Sb2's valence shell holds 1.70 s and 3.66 p electrons, of which the p orbital along the axis of Vzz holds 1.38 electrons, and the two across it 1.14 each on average; Sb3's valence shell holds 1.59 s and 4.08 p electrons, of which the p orbital along the axis of Vzz holds 1.40 electrons, and the two across it 1.34 each on average. These counts move charge from anions to cations, so they compare only between sites with like neighbours, and to about 0.03 electron. In our tests such counts followed large changes of a gradient, but not always those of about 10%. In a few test crystals an s electron was worth about −19 mm/s of shift, and a p electron +1.", "The remaining notes are on the crystal's structure and ground state.", "The magnetic order is undecided, since the lowest states are too close to rank with confidence. DFT often gives a metal weak moments that the real one lacks, so this one's may not be real."]}, "run_times": {"this_property": ["r²SCAN+rVV10 single point with electric field gradients, 2 runs (10 atoms, spin-polarised): 57 s (648 k-points) and 87 s (1,440 k-points) on 16 vCPUs (AMD EPYC).", "r²SCAN+rVV10 single point (10 atoms, 392 k-points, spin-polarised): 45 s on 16 vCPUs (AMD EPYC).", "Together these used 50 vCPU-minutes."]}}